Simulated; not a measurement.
{"material": "amorphous Zn₄₆Ga₃₂Sn₂₂ oxide", "nominal_atomic_percent": {"Ga": 13.45, "O": 57.98, "Sn": 9.24, "Zn": 19.33}, "how_its_cells_were_made": "The learned potential PET-MAD-S 1.6 cooled 6 melts of about 101 atoms (starting temperature 3400 to 3500 K) at 74 to 78 K/ps, with its pressure corrected to DFT's, to 45% of their starting temperature, and then to 300 K in a few ps. VASP, in r²SCAN+rVV10 without spin, then relaxed each glass's atoms and volume at 0 K. Springs kept the hot anions from pairing. So fast a quench leaves more disorder than a real glass has, and the composition may really crystallise or unmix.", "cell": "Number 4 of 6. One cell's values scatter about the glass's.", "atoms_in_the_cell": {"Ga": 14, "O": 58, "Sn": 9, "Zn": 19}, "structure": {"method": "A learned potential's quench, last relaxed in r²SCAN+rVV10 by our DFT code.", "cubic_cell_side_angstrom": 10.656, "positions_angstrom": {"Ga": [[6.94, 0.66, 6.36], [1.2, 9.99, 8.14], [1.41, 10.59, 0.69], [2.63, 2.35, 2.7], [4.95, 2.79, 4.78], [4.8, 0.14, 3.77], [7.02, 3.33, 9.84], [7.87, 9.25, 3.93], [5.84, 0.79, 8.95], [4.08, 9.8, 6.72], [5.34, 5.91, 0.43], [7.68, 3.83, 6.68], [7.81, 7.05, 1.75], [3.16, 4.96, 6.03]], "O": [[9.74, 2.84, 3.31], [8.28, 0.28, 3.26], [2.04, 3.92, 8.6], [6.65, 1.62, 10.43], [1.39, 8.42, 7.09], [5.26, 0.46, 7.14], [8.48, 4.19, 10.52], [1.98, 3.91, 3.49], [10.17, 10.24, 7.24], [3.44, 1.46, 4.13], [10.34, 5.46, 8.82], [1.48, 8.12, 4.27], [9.4, 4.51, 6.04], [7.6, 0.2, 8.15], [6.97, 6.83, 0.08], [1.36, 5.19, 6.11], [2.88, 9.6, 1.1], [4.04, 6.03, 4.8], [1.78, 6.76, 1.72], [4.71, 6.15, 2.14], [6.35, 4.05, 5.27], [6.65, 2.96, 8.03], [7.61, 9.68, 5.72], [3.73, 3.18, 6.14], [9.87, 2.51, 8.23], [9.57, 7.14, 1.25], [5.48, 4.16, 10.59], [2.52, 0.15, 7.13], [5.13, 9.98, 9.79], [0.72, 2.65, 5.93], [4.24, 9.48, 4.87], [5.62, 0.21, 2.2], [4.18, 7.95, 6.96], [0.1, 9.52, 1.81], [6.81, 6.73, 5.09], [0.11, 0.21, 4.72], [1.32, 1.22, 2.15], [4.36, 7.1, 10.1], [6.64, 8.13, 7.99], [4.72, 3.75, 3.22], [7.38, 5.48, 7.69], [7.16, 2.67, 2.29], [1.32, 1.4, 10.09], [9.36, 1.04, 0.9], [6.0, 1.25, 4.74], [9.51, 7.69, 6.55], [8.17, 2.05, 5.93], [4.25, 2.04, 9.03], [3.69, 1.99, 1.19], [1.76, 7.06, 9.45], [9.14, 8.02, 9.19], [6.98, 8.38, 2.64], [9.5, 8.34, 4.04], [7.51, 5.45, 2.65], [10.23, 5.83, 3.77], [2.27, 4.25, 0.66], [4.36, 5.41, 7.49], [0.78, 9.6, 9.84]], "Sn": [[0.17, 9.01, 5.53], [5.92, 6.66, 6.89], [2.77, 2.74, 10.12], [0.32, 4.03, 7.55], [0.27, 7.52, 2.74], [10.18, 0.72, 2.8], [0.22, 4.09, 4.48], [5.81, 5.46, 3.74], [8.38, 9.07, 7.63]], "Zn": [[5.42, 2.87, 1.52], [5.95, 8.31, 9.82], [9.98, 1.85, 9.98], [4.74, 3.48, 7.89], [3.3, 6.96, 8.39], [8.88, 6.4, 5.18], [9.92, 1.37, 6.46], [3.29, 7.81, 4.77], [4.43, 10.62, 0.78], [8.44, 5.96, 9.39], [2.39, 1.63, 5.87], [2.88, 5.27, 2.3], [0.19, 7.25, 8.18], [8.53, 3.93, 1.81], [7.41, 0.85, 1.43], [9.94, 8.74, 0.11], [2.71, 7.86, 0.37], [1.25, 5.36, 10.16], [7.78, 2.17, 4.01]]}}, "density": {"method": "The volume that VASP's r²SCAN+rVV10 gave after the learned potential's quench.", "known_error": "It was 4% from the measured density (root mean square) in 45 oxide glasses and dense films.", "g_per_cm3": 5.78}, "thermal_conductivity": {"method": "Calculated by the harmonic theory of Allen and Feldman, in r²SCAN+rVV10 without spin, by our plane-wave PAW DFT code. That relaxed the cell's atoms again at its volume, to 0.003 eV/Å, and found its force constants by perturbation theory, at 500 eV and Γ. They were interpolated to 4×4×4 wavevectors, with the long-ranged forces of the Born charges. A mode's diffusivity sums its couplings to the others by the heat flux, and we gave that sum's delta function a Gaussian's standard deviation of 1 meV, which is four spacings of the lower half of the modes. The modes have Bose–Einstein statistics, and the structure is frozen at every temperature. Anharmonicity, the long free paths of sound waves, any electrons' heat and a film's interfaces are left out.", "known_error": "It usually reads low, and it failed its check on films. For about 55 bulk oxide glasses at room temperature, it gave a median 0.8 of the measured value, and 0.65 to 1.1 for eight in ten. About a quarter of those were measured as diffusivities, which we multiplied by our own heat capacities. For 19 oxide and nitride films the median was 0.8 too, but that range was 0.5 to 1.6, and it predicted the changes between one laboratory's films no better than assuming none. In–Zn and In–Ga–Zn oxides read 0.45 to 0.75, and no oxide of Hf or Zr could be checked. Other temperatures are nearly unchecked, and the cold values can be much lower still, as Si₃N₄'s was at 100 K.", "at_300_k_w_per_m_k": 0.808, "along_x_y_and_z_at_300_k_w_per_m_k": [0.757, 0.783, 0.884], "by_temperature_w_per_m_k": {"100 K": 0.461, "150 K": 0.602, "200 K": 0.697, "250 K": 0.762, "300 K": 0.808, "400 K": 0.864, "500 K": 0.895, "600 K": 0.913}}, "dielectric_response": {"method": "Perturbation theory in r²SCAN+rVV10 by our DFT code, on a shifted 2×2×2 mesh, with the ions' part from the harmonic modes at Γ. One soft mode can dominate that part in a cell.", "known_error": "These weren't themselves checked against measurements. In 356 oxide cells both constants were a median 2% above those of a method in VASP, whose static constant erred by about 25% against measured oxides. That one was 1.6 to 1.8 times too high for five of nine films with much La or Zr, and only 0.4 to 0.6 of the four highest measured constants, those of Nb₂O₅, SrTa₂O₆, LaLuO₃ and a bismuth borate.", "electronic_dielectric_constant": 3.99, "static_dielectric_constant": 12.7, "mean_born_charges_e": {"Ga": 2.92, "O": -2.02, "Sn": 3.94, "Zn": 2.16}}, "run_times": ["r²SCAN+rVV10 relaxation, perturbation theory with a field and Allen–Feldman sums in our DFT code (100 atoms): 610 s on 16 vCPUs (AMD EPYC)."]}